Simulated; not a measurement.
{"formula": "Cu2BeSiSe4", "space_group": "I-42m", "property": "point defect", "of": {"defect": "Si on Be's site"}, "method": {"name": "r²SCAN supercell at one k-point, searched from several starting structures in PBEsol, corrected for its size, and set against HSE06's band edges", "program": "VASP 6.6.1, with our DFT code for the band edges and the permittivity, and pydefect 0.10.1 for the correction"}, "notes": ["Charges from +2 to −2 were calculated, in a supercell of 48 atoms whose images lie 10.1 Å apart. There, at one mean-value k-point, away from Γ, VASP relaxed 19 defect structures with PBEsol, and then, with r²SCAN, the best at each charge that the defect held. A relaxation stops, often at its first step in the second functional, once it is predicted to gain under 4 meV more in the first or 8 meV in the second, and that gain is counted. One that runs out of steps may have up to 50 meV left. The size correction (after Kumagai and Oba) uses a static permittivity of 9.5 to 10.0 by axis.", "Only the nearest neighbours are listed, so longer bonds may be left out.", "The remaining notes are on the crystal's structure and ground state.", "Another structure of this formula, one from our own calculations in space group I-4, lies 34 meV per atom below the crystal.", "r²SCAN puts Cu's and Ag's filled d levels too high, so such a compound's gap is typically 0.6 to 1.1 eV too narrow, and can close."], "caution": "Some of these results are doubtful; see the notes after them.", "structure": {"cell": {"a": 5.312, "c": 11.176}, "sites": [["Cu", "4d", 0, 0.5, 0.25], ["Be", "2a", 0, 0, 0], ["Si", "2b", 0, 0, 0.5], ["Se", "8i", 0.247, 0.247, 0.1187]], "relaxed_in": "r²SCAN", "starting_structure": "a calculated one, made by putting other elements into a structure from the Materials Project or the Crystallography Open Database and relaxing it with the learned potential PET-OMat"}, "values": {"host_band_gap_eV": 1.7, "stable_charges": [2, 1, 0, -1], "further_charges_may_be_stable": true, "transition_levels": [{"charges": "+2/+1", "above_valence_band_eV": null, "below_conduction_band_eV": null}, {"charges": "+1/0", "above_valence_band_eV": null, "below_conduction_band_eV": null}, {"charges": "0/-1", "above_valence_band_eV": 1.47, "below_conduction_band_eV": 0.23}], "formation_energy_with_fermi_level_at_valence_band_top_eV": {"+2": 0.71, "+1": null, "0": 2.01, "-1": 3.48, "-2": 5.23}, "formation_energy_with_fermi_level_in_mid_gap_eV": 2.01, "growth_for_these_energies": {"favours_the_defect": "most", "chemical_potentials_from_elements_at_0_K_eV": {"Si": -0.33, "Be": -1.25}, "in_equilibrium_with": ["the phases into which the crystal would decompose, in its place", "solid BeSe from the Materials Project", "solid Cu₄Si from our own calculations", "solid Cu₃SiSe₄ from OQMD", "solid SiSe₂ (structure by analogy)"]}, "unpaired_electrons": {"+2": 0, "+1": 1, "0": 0, "-1": 1}}, "ground_state": {"method": "r²SCAN", "program": "our DFT code", "energy_above_hull_meV_per_atom": 37, "magnetic_order": "none"}, "notes_on_the_results": {"notes": ["Aligned by the mean electrostatic potential, HSE06's valence-band top lies 0.59 eV below r²SCAN's, and its conduction-band bottom 0.11 eV above r²SCAN's, whose gap is 1.00 eV with the supercell's settings. Unless it is said below, a deep level stays put while those edges move, so its depth changes by that edge's shift.", "It isn't clear whether one of its orbitals shifts with a band edge from r²SCAN to HSE06, which leaves its level (+2/+1) unsettled.", "At a charge of +2, it has 4 Se at 2.35 Å, where Be had 4 Se at 2.28 Å. At a charge of +1, with one unpaired electron and 53% of the atoms' spin on one Si and two Se, it has 4 Se at 2.46 Å, where Be had 4 Se at 2.28 Å. At a charge of 0, it has 3 Se at 2.51 Å, 2 Cu at 2.56 to 2.59 Å and 1 Si at 2.88 Å, where Be had 4 Se at 2.28 Å (of which 1 Se is now 3.91 Å away), and lies 1.6 Å off the site. At a charge of −1, with one unpaired electron and 44% of the atoms' spin on two Si and two Se, it has 1 Si at 2.43 Å, 3 Se at 2.54 Å and 2 Cu at 2.56 Å, where Be had 4 Se at 2.28 Å (of which 1 Se is now 4.07 Å away), and lies 1.8 Å off the site.", "These energies put the crystal 37 meV per atom above its competing phases of other formulas, so it is taken as level with them, which narrows the chemical potentials' range or fixes them.", "At a charge of +1 the defect can capture an electron from the conduction-band bottom, which frees 1.04 eV. Its luminescence isn't settled, since its level (+1/0) turns on whether one of its orbitals moves with a band edge, which is in doubt, so these numbers are only for information. The atoms then rearrange, by 10.2 amu^½ Å in mass-weighted distance, and give 0.46 eV to phonons, so the emission peaks at 0.59 eV. Of that relaxation, 0.04 eV is the correction for the cell's size, mostly for the ions' polarisation beyond it. The motion and its forces are only those within the cell. An atom moves by 1.5 Å or more, so that distance is too long if a like site lies nearer. By the forces that set off that motion, the phonons' mean energy is 18 meV, and so the Huang–Rhys factor is 25. That makes the band 0.21 eV wide at half its height in the cold, and 0.37 eV at 300 K. The two states' parabolas cross 0.19 eV up, which is the classical barrier to capture without light. Any error in HSE06's gap passes into these energies.", "These numbers aren't settled, and are only for information. With the Fermi level at the valence-band top, the formation energy came out at 1.35 eV at a charge of +1. Counted from the valence-band top, the runs put the level (+2/+1) at 0.64 eV and the level (+1/0) at 0.66 eV."], "on_the_method": {"known_error": "This sort of defect wasn't checked systematically, but donors' levels deeper than 0.1 eV were 0.4 eV from measured ones on average, and anion vacancies' 0.6 eV; formation energies were 0.5 eV off for Schottky and Frenkel pairs, nearly all in halides, and a like calculation of neutral oxygen vacancies was 0.8 eV off."}}, "run_times": {"this_property": ["Our DFT code, r²SCAN single point (8 atoms, 75 k-points): 9 s on 4 vCPUs (AMD EPYC).", "Our DFT code, HSE06 single point with band energies (8 atoms, 5×5×5 k-mesh, bands at 5 k-points): 1.8 min on 16 vCPUs (AMD EPYC).", "Our DFT code, r²SCAN single point with band energies (8 atoms, 147 k-points, bands at 4 k-points): 9 s on 4 vCPUs (AMD EPYC).", "Our DFT code, r²SCAN DFPT Γ-point phonons, permittivity and Born charges with their ground state (8 atoms, 147 k-points, 9×9×9 k-mesh for the density and further k-points of its own for the field's response): 55 s on 16 vCPUs (AMD EPYC).", "pydefect, finite-size charge corrections, 20 runs: 2 to 3 s each on 4 vCPUs, summing to 43 s.", "Its runs, timed or not, include those on the perfect crystal, and any on an element, but not those behind its hull of competing phases."]}}